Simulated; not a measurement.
{"formula": "Rh3Ga", "space_group": "Pmmn", "property": "Bader charges", "method": {"name": "r²SCAN, with Bader's analysis of the density", "program": "our DFT code", "known_error": "In our tests on over 100 crystals, our DFT code's and VASP's mean charges of an element differed by 0.01 e in the median, and by about 0.3 e at most, in perchlorates, where our DFT code's match a calculation with all the electrons."}, "notes": ["A Bader charge is not an oxidation state: in a salt it's usually smaller, and in an alloy it also counts how the atoms share the space.", "Our own script averages the atoms' charges, and gives any maximum of the density on a bond between two like atoms of a non-metal or metalloid to those atoms.", "Electrons between the atoms, as in an electride, count as an atom's unless the density has a maximum there."], "structure": {"origin_choice": 2, "cell": {"a": 4.398, "b": 5.461, "c": 4.591}, "sites": [["Rh", "2a", 0.25, 0.25, 0.167], ["Rh", "4e", 0.25, 0.5019, 0.6705], ["Ga", "2b", 0.25, 0.75, 0.1696]], "relaxed_in": "r²SCAN", "starting_structure": "a calculated one from the Alexandria database"}, "values": {"mean_charges_e": {"Rh": -0.22, "Ga": 0.65}, "mean_basin_volumes_Å3": {"Rh": 14.7, "Ga": 10.9}}, "ground_state": {"method": "r²SCAN", "program": "our DFT code", "energy_above_hull_meV_per_atom": 54, "magnetic_order": "none"}, "notes_on_the_results": {"notes": ["The remaining notes are on the crystal's structure and ground state.", "Another structure of this formula, one from the Materials Project in space group I4/mmm, lies 39 meV per atom below the crystal."]}, "run_times": {"this_property": ["Our DFT code, r²SCAN single point with Bader charges (8 atoms, 768 k-points): 26 s on 4 vCPUs (Intel Xeon)."]}}